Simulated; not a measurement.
{"formula": "CaBeB2O5", "space_group": "P2_1/c", "property": "effective masses", "method": {"name": "r²SCAN without spin–orbit coupling or phonons, as the bare bands' conductivity masses, averaged over each edge's carriers at 300 K", "program": "The DFT code and BoltzTraP2 26.3.1", "known_error": "We have no test on bands as narrow as its holes', whose masses depend strongly on the functional, and whose real carriers often hop as small polarons, while in our tests the electrons' masses of 12 semiconductors were 8% off HSE06's."}, "notes": ["A carrier's mass is the harmonic mean over directions.", "The distance to the next band is the least at one k-point, among the states within 0.1 eV of the edge.", "Coordinates of k are in the reciprocal axes of the conventional cell.", "The remaining notes are on the crystal's structure and ground state.", "The gap in r²SCAN is typically 20 to 30% too narrow, by our tests."], "structure": {"cell": {"a": 5.183, "b": 3.73, "c": 17.171, "beta": 99.62}, "sites": [["Ca", "4e", 0.225, 0.1298, 0.4268], ["Be", "4e", 0.1055, 0.2498, 0.2109], ["B", "4e", 0.2955, 0.5187, 0.5954], ["B", "4e", 0.4032, 0.7336, 0.7874], ["O", "4e", 0.0753, 0.0854, 0.1236], ["O", "4e", 0.16, 0.5358, 0.783], ["O", "4e", 0.2886, 0.7326, 0.5316], ["O", "4e", 0.372, 0.0047, 0.7234], ["O", "4e", 0.4585, 0.6042, 0.3672]], "relaxed_in": "r²SCAN", "starting_structure": "a measured one from the Crystallography Open Database"}, "values": {"electron_mass_mₑ": 0.98, "electron_masses_by_direction_mₑ": {"along b": 0.74, "at 13° from a": 1.0, "at 13° from the normal to the ab plane": 1.3}, "electron_density_of_states_mass_mₑ": 0.92, "effective_density_of_conduction_states_at_300_K_per_cm3": 2.2e+19, "conduction_bottom_at": "Γ", "distance_to_the_next_conduction_band_eV": 0.0, "hole_mass_mₑ": 7.3, "hole_masses_by_direction_mₑ": {"along b": 4.5, "along a": 5.9, "normal to the ab plane": 47}, "hole_density_of_states_mass_mₑ": 11, "effective_density_of_valence_states_at_300_K_per_cm3": 9e+20, "valence_top_at": "near k = (0.41, 0.46, −0.35)", "distance_to_the_next_valence_band_eV": 0.0}, "ground_state": {"method": "r²SCAN", "program": "dft", "energy_above_hull_meV_per_atom": 0, "magnetic_order": "none"}, "run_times": {"this_property": ["r²SCAN single point with band energies, 6 runs (36 atoms, 32 k-points): from 12 s (bands at 53 k-points) to 52 s (bands at 320 k-points) on 16 vCPUs (AMD EPYC), summing to 2.5 min.", "r²SCAN single point with band energies (36 atoms, 32 k-points, bands at 1 k-point): 17 s on 4 vCPUs (AMD EPYC).", "BoltzTraP2, band interpolation and Boltzmann transport (36 atoms, 12 bands, 552 irreducible k-points): 29 s on 4 vCPUs (AMD EPYC).", "Together these used 44 vCPU-minutes."]}}